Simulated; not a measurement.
{"formula": "TiFeSi", "space_group": "Pnma", "property": "magnetocrystalline anisotropy and orbital moments", "method": {"name": "r²SCAN with spin–orbit coupling, in the projected form, by second variation, summed by tetrahedra, without the spins' canting", "program": "dft", "known_error": "On 20 ferromagnetic metals in our tests, given their measured structures and orders, it had the measured easy direction for 16 and the anisotropy constant within a factor of two for 10, but another order can reverse its sign. r²SCAN has no unique form for spins that can tilt. On 60 random magnets with small cells, in the DFT code but with smearing, older PAW data and coarser k-meshes, the spin–orbit part in its multicollinear form, which we trust less, differed from the projected form's by a median of 21%, and had the other sign for 6."}, "notes": ["These values belong to the calculated collinear order, which may well not be the real one, and another order would have others.", "The anisotropy field is 2K/M, the magnetic hardness is √(K/μ₀M²), and the bound on the energy product is for a coercivity as large as that field.", "The anisotropy is for 0 K, and includes the dipolar energy. We haven't tested the orbital moments against measurements.", "The remaining notes are on the crystal's structure and ground state.", "r²SCAN can give a metal moments that are too large, or that the real one lacks, and can choose the wrong order."], "caution": "The crystal's structure or ground state is in some doubt; see the notes after the results.", "values": {"anisotropy_constant_MJ_per_m3": 0.49, "anisotropy_energy_meV_per_magnetic_atom": 0.12, "easy_axis": "b", "hard_axis": "c", "direction_is_clear_of_the_k_point_error": true, "anisotropy_field_T": 2.1, "magnetic_hardness_parameter": 1.36, "bound_on_the_energy_product_kJ_per_m3": 66, "spin_magnetisation_T": 0.58, "orbital_moments_μB": {"spins along b": {"Ti": -0.017, "Fe": 0.055}, "spins along a": {"Ti": -0.014, "Fe": 0.05}}}, "structure": {"cell": {"a": 6.32, "b": 3.441, "c": 7.392}, "sites": [["Ti", "4c", -0.0392, 0.25, 0.1726], ["Fe", "4c", 0.3682, 0.25, 0.9389], ["Si", "4c", 0.243, 0.25, 0.6319]], "relaxed_in": "r²SCAN", "starting_structure": "a calculated one from the Alexandria database"}, "ground_state": {"method": "r²SCAN", "program": "dft", "energy_above_hull_meV_per_atom": 0, "magnetic_order": "ferromagnetic"}, "notes_on_the_results": {"notes": ["Spin–orbit coupling is added to the collinear state by second variation. In r²SCAN the spin moments within atomic spheres are Ti −0.10, Fe 2.21 μB.", "The easiest direction is b. Spins along a cost 0.123 meV per magnetic atom more, and along c, the hardest, 0.173. The barrier between the first two is K = 0.49 MJ/m³, to within about 0.01 from the k-points and how they are summed.", "In meV per magnetic atom, the energy along a less that along b is made of +0.110 from spin–orbit coupling in second variation with smearing, +0.002 from removing the smearing and +0.011 from the dipolar fields between the atoms (without a sample's shape). Half the change in each element's spin–orbit energy is Ti +0.015, Fe +0.093, Si +0.000. That splits what two elements cause together equally between them, and would add up to the first part if second order were exact.", "Orbital moments are means over a site's atoms, projected on orthogonalised (Löwdin) atomic orbitals, in second variation, and positive where parallel to the atom's spin.", "The dipolar part is summed over the spin density of the run without spin–orbit coupling. It leaves out each atom's field on itself, taking an atom to be all the points that lie nearest to it. With touching spheres as the atoms, it would be +0.012 meV per magnetic atom, in place of +0.011.", "In its projected form, r²SCAN sees the spin density only along the direction that is being tested, so a tilt of the spins away from that direction has no exchange field. Symmetry lets the spins cant when they lie along some of these directions. The projected form leaves out the energy of that canting, which can exceed the whole anisotropy, and reverse its sign.", "The finest k-mesh has 2,160 points. The directions' energies are summed on it by tetrahedra, which have no smearing but converge more slowly with the k-mesh. The density, the spin and orbital moments and the elements' shares have a Gaussian smearing of 0.1 eV. The PAW data and the cutoff, of 561 eV, are the defaults of the DFT code.", "The remaining notes are on the crystal's structure and ground state.", "The crystal's relaxation moved far from the starting structure."]}, "run_times": {"this_property": ["r²SCAN single point (12 atoms, 270 k-points, spin-polarised): 50 s on 4 vCPUs (Intel Xeon).", "NumPy and SciPy, dipolar sum over the spin density: 11 s on 4 vCPUs (Intel Xeon).", "r²SCAN single point with force-theorem magnetic anisotropy, continued from the converged state (12 atoms, 270 k-points, 2,160-point k-mesh for the non-self-consistent bands, spin-polarised): 8.8 min on 4 vCPUs (Intel Xeon).", "Together these used 39 vCPU-minutes."]}}